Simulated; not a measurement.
{"formula": "Sc3MgPd12", "space_group": "P4/mmm", "property": "orbital make-up of the electronic states", "method": {"name": "r²SCAN, with Löwdin's projections of the states", "program": "our DFT code", "known_error": "In our tests on 61 crystals, our DFT code and VASP agreed within 0.05 eV on a centre and 1 point on a share nine times in ten, but another choice of orbitals often changes a share by 10 to 60% of itself, and typically moves a centre by 0.1 eV, or by 0.3 for an early metal's d and 0.7 for a metal's p."}, "notes": ["Our DFT code projects the states on free atoms' orbitals, made orthogonal by Löwdin's method, and our own script averages over energy, so counts and shares are approximate.", "A shell's centre is the mean energy of the middle 80% of its filled states, over all its element's atoms, and its marks are the means around their 10% and 90% points. Its count includes its share of the bonds, so a formally empty shell has one too.", "Energies are from the Fermi level, and states are counted down to −12 eV, or −17 for Sc 3d. A shell may have gaps between its marks, so its centre is a mean and needn't be a level. Weight in a distant band can pull a mark far out, and the centre too.", "Densities of states are of both spins, and are converged to about 5%, except beside narrow peaks and in dips. Those at the Fermi level are averaged over about 0.1 eV, so beside a steep edge they take in its tail.", "The rest of the states lies in shells that aren't named, such as most elements' outer s, or in no orbital, as between the atoms. Most metals' empty p shells aren't projected on, so their neighbours' counts and shares take in part of that weight.", "The d shell of Sc is wide enough to take in part of the neighbours' states, so its weight in the filled states and at the Fermi level can be too high."], "structure": {"cell": {"a": 3.966, "c": 15.837}, "sites": [["Sc", "1a", 0, 0, 0], ["Sc", "2g", 0, 0, 0.2523], ["Mg", "1b", 0, 0, 0.5], ["Pd", "1c", 0.5, 0.5, 0], ["Pd", "1d", 0.5, 0.5, 0.5], ["Pd", "2h", 0.5, 0.5, 0.2505], ["Pd", "4i", 0, 0.5, 0.1254], ["Pd", "4i", 0, 0.5, 0.3762]], "relaxed_in": "r²SCAN", "starting_structure": "a calculated one from the Alexandria database"}, "values": {"filled_shells": {"Sc 3d": {"electrons_per_atom": 1.7, "centre_eV": -2.6, "lower_mark_eV": -4.5, "upper_mark_eV": -0.4}, "Pd 4d": {"electrons_per_atom": 9.4, "centre_eV": -2.68, "lower_mark_eV": -4.4, "upper_mark_eV": -0.9}}, "states_at_the_fermi_level_per_eV_per_atom": 0.71, "mean_states_per_eV_per_atom_in_ranges_from_the_fermi_level": {"−1.5 to 0 eV": 1.12, "−0.3 to 0 eV": 1.03, "0 to 0.3 eV": 0.46, "0 to 1.5 eV": 0.2}, "shares_at_the_fermi_level_percent": {"Pd 4d": 68, "Sc 3d": 11, "the rest": 21}, "states_at_the_fermi_level_per_eV_per_atom_of_its_element": {"Sc 3d": 0.41, "Pd 4d": 0.64}}, "ground_state": {"method": "r²SCAN", "program": "our DFT code", "energy_above_hull_meV_per_atom": 3, "magnetic_order": "none"}, "notes_on_the_results": {"notes": ["Within 1.5 eV of the Fermi level the density of states, per eV and atom and averaged over about 0.1 eV, is highest (2.10) at the lower end of that range. Within 1.5 eV of the Fermi level it is lowest (0.083) at +1.25 eV."]}, "run_times": {"this_property": ["Our DFT code, r²SCAN single point with density of states (16 atoms, 243 k-points, 1,445-point k-mesh for the density of states): 38 s on 16 vCPUs (Intel Xeon)."]}}